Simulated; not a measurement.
{"formula": "CoFeTa4O12", "space_group": "Cmmm", "property": "dielectric response", "method": {"name": "r²SCAN+U (U = 2.3 eV on Co and 2.5 eV on Fe) finite displacements for the vibrations and the Born charges, by forces and Berry phases, and PBEsol+U (U = 3.32 eV on Co and 3.5 eV on Fe) perturbation theory for the electronic permittivity, at 0 K, in its magnetic order and averaged over that order's domains", "program": "dft", "known_error": "In our tests on magnetic insulators, nearly all with a U, PBEsol's electronic permittivity on its own structures was typically 17% above the measured one (17 crystals, whose mean errors ran from 5 to 40%), and in CrN, where it stood in as it does here, both permittivities were about 35% above those of one measured film."}, "notes": ["The indices and the reflectance, at normal incidence, hold well below the gap and above the vibrations, and the polarisability is by Clausius and Mossotti's relation. A single permittivity is a mean over directions, and the single index and the reflectance follow from the mean electronic permittivity. The principal indices are listed lowest first, and the birefringence is their spread.", "Tensors have x along a and y in the plane of a and b, and a Born tensor is that of the atom at its site's listed position, with a row for each direction of the field. An element's sites are numbered in the structure's order.", "The listed frequencies are harmonic, at Γ and transverse, with each degenerate set given once. Stability away from Γ wasn't calculated.", "The values leave out spin–orbit coupling.", "The remaining notes are on the crystal's structure and ground state.", "In our tests on oxides, the gap in r²SCAN with a U missed measured ones by 0.5 eV on average, and was about as often too wide as too narrow.", "r²SCAN+U can choose the wrong magnetic order, or give one to a crystal that really has none."], "values": {"static_permittivity": 32.5, "electronic_permittivity": 5.83, "ionic_permittivity": 26.6, "refractive_index": 2.41, "principal_refractive_indices": [2.377, 2.399, 2.467], "birefringence": 0.09, "reflectance_below_the_gap": 0.172, "electronic_polarisability_Å3_per_formula_unit": 30.6, "static_permittivity_tensor": [[35.3, 0, 0], [0, 30.8, 0], [0, 0, 31.3]], "electronic_permittivity_tensor": [[5.65, 0, 0], [0, 5.75, 0], [0, 0, 6.09]], "born_charges_e": [{"site": "Co", "mean": 2.38, "tensor": [[1.96, 0, 0], [0, 2.85, 0], [0, 0, 2.33]]}, {"site": "Fe", "mean": 2.37, "tensor": [[3.13, 0, 0], [0, 1.96, 0], [0, 0, 2.04]]}, {"site": "Ta1", "mean": 7.35, "tensor": [[6.25, 0, 0], [0, 8.0, 0], [0, 0, 7.81]]}, {"site": "Ta2", "mean": 7.37, "tensor": [[7.88, 0, 0], [0, 6.3, 0], [0, 0, 7.92]]}, {"site": "O1", "mean": -2.72, "tensor": [[-2.97, 0, 0], [0, -1.25, 0], [0, 0, -3.95]]}, {"site": "O2", "mean": -2.71, "tensor": [[-1.24, 0, 0], [0, -2.9, 0], [0, 0, -3.98]]}, {"site": "O3", "mean": -2.93, "tensor": [[-1.34, 0, 0], [0, -4.97, 1.17], [0, 0.84, -2.47]]}, {"site": "O4", "mean": -2.9, "tensor": [[-4.89, 0, 1.18], [0, -1.3, 0], [0.93, 0, -2.52]]}], "infrared_active_frequencies_cm-1": [120, 124, 130, 190, 193, 205, 224, 227, 242, 242, 242, 283, 301, 304, 415, 425, 428, 492, 496, 540, 570, 572, 625, 688, 866], "permittivity_that_each_adds": [0.0, 0.39, 0.1, 0.09, 0.04, 7.98, 6.45, 0.25, 0.0, 0.11, 0.19, 7.87, 0.01, 0.0, 0.0, 0.09, 0.04, 0.81, 0.82, 0.17, 0.63, 0.57, 0.0, 0.0, 0.02], "other_optical_frequencies_cm-1": [32, 36, 130, 167, 182, 189, 206, 207, 221, 236, 239, 311, 389, 405, 407, 429, 444, 451, 461, 516, 575, 577, 637, 670, 671, 889], "highest_polar_longitudinal_frequency_cm-1": 873}, "structure": {"cell": {"a": 6.718, "b": 6.745, "c": 9.182}, "sites": [["Co", "2a", 0, 0, 0], ["Fe", "2c", 0.5, 0, 0.5], ["Ta", "4k", 0, 0, 0.3302], ["Ta", "4l", 0, 0.5, 0.1685], ["O", "4h", 0.1889, 0, 0.5], ["O", "4i", 0, 0.3119, 0], ["O", "8n", 0, 0.2932, 0.32], ["O", "8o", 0.2046, 0, 0.1769]], "relaxed_in": "r²SCAN+U (U = 2.3 eV on Co and 2.5 eV on Fe)", "starting_structure": "a calculated one from the Materials Project"}, "ground_state": {"method": "r²SCAN+U", "program": "dft", "energy_above_hull_meV_per_atom": 0, "magnetic_order": "antiferromagnetic"}, "notes_on_the_results": {"notes": ["Perturbation theory here doesn't take r²SCAN with spin, so the electronic permittivity is PBEsol+U's, on the same structure. HSE06 gave no electronic permittivity. The hybrid's run starts from a semilocal one with whole bands filled, and that did not reach self-consistency, as can happen where it has no gap. So PBEsol stood in for HSE06, with a U of 3.32 eV on Co and 3.5 eV on Fe. In our tests PBEsol+U's value was 8 to 34% above HSE06's in seven magnets, and 81% in one with a narrow gap, so it doesn't compare well with another crystal's in HSE06.", "Of the 26.6 that the ions add to the mean permittivity, 7.98 comes from the vibration at 205 cm⁻¹ (kinetic energy 77% O and 21% Ta), 7.87 from that at 283 cm⁻¹ (79% O and 11% Ta) and 6.45 from that at 224 cm⁻¹ (69% O and 21% Ta). The lowest vibration that adds 0.1 or more is at 124 cm⁻¹ (43% Co, 33% Ta and 17% Fe), and adds 0.39. The polar vibrations' mean frequency, weighted by what each adds and taken over inverse squares, is 237 cm⁻¹.", "The lowest optical vibration's kinetic energy is 99% Ta, and the highest one's 99% O.", "The structure's symmetry forbids piezoelectricity.", "A comparison in PBEsol, with a U of 3.32 eV on Co and 3.5 eV on Fe, on the crystal relaxed again, gave no result. One of its runs stopped before its end. That relaxation, and any run in PBEsol with phonons or Berry phases, count in this record's times, but not in its values."]}, "run_times": {"this_property": ["r²SCAN+U finite-difference Γ-point phonons with their ground state (36 atoms, 32 k-points, spin-polarised): 29 min on 16 vCPUs (Intel Xeon).", "r²SCAN+U single point with Berry-phase polarisation, 61 runs (36 atoms, 72 k-points, spin-polarised): 58 s to 4.4 min each on 16 vCPUs (Intel Xeon), summing to 2.0 h.", "HSE06 single point (36 atoms, 12 k-points, spin-polarised): 12 min on 16 vCPUs (Intel Xeon).", "HSE06 DFPT permittivity and Born charges with their ground state, with its SCF unconverged, 2 runs (36 atoms, 12 k-points, spin-polarised): 1.9 to 3.6 min each on 32 vCPUs (Intel Xeon).", "PBEsol+U single point, 2 runs (36 atoms, 24 k-points, spin-polarised): 45 to 56 s each on 4 vCPUs (AMD EPYC).", "PBEsol+U single point, 2 runs (36 atoms, 90 k-points, spin-polarised): 37 to 75 s each on 16 vCPUs.", "PBEsol+U search for the lowest filling of the orbitals (36 atoms, 6 k-points, spin-polarised, light settings): 2.9 min on 4 vCPUs (AMD EPYC).", "PBEsol+U single point with band energies, 4 runs (36 atoms, 90 k-points, spin-polarised): from 61 s (bands at 35 k-points) to 1.8 min (bands at 72 k-points) on 16 vCPUs, summing to 5.5 min.", "PBEsol+U DFPT permittivity and Born charges with their ground state (36 atoms, 32 k-points, further k-points of its own for the field's response, spin-polarised): 9.1 min on 16 vCPUs (Intel Xeon).", "PBEsol+U relaxation (36 atoms, 24 k-points, spin-polarised, 6 steps): 34 s on 16 vCPUs (AMD EPYC).", "PBEsol+U DFPT Γ-point phonons, permittivity and Born charges with their ground state, unfinished (36 atoms, 32 k-points, spin-polarised): 77 min on 16 vCPUs (Intel Xeon).", "Together these used 72 vCPU-hours."]}}